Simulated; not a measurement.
{"formula": "ScPd2Sb", "space_group": "Fm-3m", "property": "optical response and colour of a metal", "method": {"name": "r²SCAN", "program": "dft", "known_error": "In our tests on 21 metals, its reflectance near 633 nm missed the measured one by 4 percentage points in the median, but by 19 to 28 in copper, TiN and AuAl₂, and in an earlier test by 38 in VN."}, "notes": ["The spectrum is that of independent particles, without local fields or spin–orbit coupling. The free electrons' damping isn't calculated, but taken as 0.1 eV. The transitions between bands are smeared by 0.1 eV, and their lifetimes, which would smooth peaks and dips, are left out.", "A reflectance is a flat surface's at normal incidence, and the colour is that of its mirror reflection in daylight. They and ε are means over polarisations. The film is free-standing and has that mean ε, and the sunlight is AM1.5G. The sphere is far smaller than the wavelength, and a value for a range is a mean over photon energy.", "The lowest plasmon is taken as the first energy at which ε₁ rises through zero with an ε₂ under 2, or under 5 if that zero is sharp. The strongest peak of energy loss can lie far higher. Over 8 eV ε₁ often grazes zero, so the plasmon can be many eV wide, and another zero could have counted. Its energy hasn't been tested against measurement."], "structure": {"cell": {"a": 6.567}, "sites": [["Sc", "4a", 0, 0, 0], ["Pd", "8c", 0.25, 0.25, 0.25], ["Sb", "4b", 0.5, 0.5, 0.5]], "relaxed_in": "r²SCAN", "starting_structure": "a calculated one from the Alexandria database"}, "values": {"unscreened_plasma_energy_of_free_electrons_eV": 3.44, "lowest_plasmon_eV": 13.37, "interband_onset_eV": null, "reflectance_percent": {"450 nm": 36, "550 nm": 50, "633 nm": 63, "650 nm": 64}, "permittivity_at_633_nm": {"ε1": -7.9, "ε2": 22}, "interband_ε2": {"0.5 eV": 18, "0.75 eV": 17, "1 eV": 16, "1.25 eV": 20, "1.5 eV": 24, "2 eV": 19, "3 eV": 9.1, "5 eV": 12}, "plasmonic_quality_−ε1/ε2_at_633_nm": 0.36, "colour_CIELAB": {"L*": 77, "a*": 3, "b*": 17, "C*": 17}, "sunlight_absorbed_by_an_opaque_piece_percent": 49, "daylight_through_a_10_nm_film_percent": 31, "absorption_of_a_small_sphere_in_water_um2_per_um3": {"400 to 700 nm": 18, "700 to 1350 nm": 3.7}, "mean_interband_ε2_from_800_to_2500_nm": 19}, "ground_state": {"method": "r²SCAN", "program": "dft", "energy_above_hull_meV_per_atom": 105, "magnetic_order": "none"}, "notes_on_the_results": {"notes": ["The mean ε₁ first rises through zero at 0.68 eV, but with an ε₂ of 22 that is too damped to count as a plasmon. The lowest zero that is sharp, or has little loss, is the plasmon at 13.37 eV.", "Up to 8 eV, the mean ε₂ of the transitions between bands has local peaks of 38 at 1.8 eV and 16 at 4.6 eV. It is already over 1 at 0.3 eV, the lowest energy that is looked at, so no onset is given. A clear window, in which it stays under 1 just above the plasmon, is looked for only where the plasmon lies under 5 eV.", "Between 0.5 and 5 eV, a small sphere of it in water absorbs with its most prominent peak at 2.63 eV, where its cross-section for each volume is 24 μm² per μm³ and ε is 1.0 + 9.4i. By 5 eV that cross-section has risen further, to 45. The sphere's plasmon needs ε₁ near −3.5 and a small ε₂."]}, "run_times": {"this_property": ["r²SCAN single point with independent-particle optics (4 atoms, 1,024 k-points, 69 bands, k·p interpolation between the k-points): 41 s on 4 vCPUs (Intel Xeon)."]}}